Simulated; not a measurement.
{"formula": "RbLi2SbS4", "space_group": "I-42m", "property": "electric field gradients and quadrupole couplings", "method": {"name": "r²SCAN+rVV10", "program": "dft", "known_error": "In our tests on 74 crystals, 83 quadrupole couplings of various elements lay typically 10% from the measured ones, and within 25% four times in five, though small ones can be far off."}, "notes": ["The gradients are for atoms at rest. Vzz is the tensor's principal value of largest size. A coupling is the size of eQVzz/h, for the isotope's tabulated quadrupole moment Q (Stone, IAEA, INDC(NDS)-0833, 2021).", "Spin–orbit coupling is left out, which can move the gradients at and beside Sb. In our tests it moved some heavy elements' by next to nothing, and Bi's in Bi₂Se₃ by over half.", "The remaining notes are on the crystal's structure and ground state.", "The gap in r²SCAN+rVV10 is typically 20 to 30% too narrow, by our tests."], "structure": {"cell": {"a": 6.791, "c": 8.517}, "sites": [["Rb", "2a", 0, 0, 0], ["Li", "4d", 0, 0.5, 0.25], ["Sb", "2b", 0, 0, 0.5], ["S", "8i", 0.1981, 0.1981, 0.3395]], "relaxed_in": "r²SCAN+rVV10", "starting_structure": "a calculated one from the Alexandria database"}, "values": {"sites": {"Rb": {"Vzz_1e21_V_per_m2": 0.32, "asymmetry": 0.0, "isotope": "87Rb", "quadrupole_coupling_size_MHz": 1.05, "highest_NQR_line_MHz": 0.523}, "Li": {"Vzz_1e21_V_per_m2": 0.156, "asymmetry": 0.0, "isotope": "7Li", "quadrupole_coupling_size_MHz": 0.151, "highest_NQR_line_MHz": 0.076}, "Sb": {"Vzz_1e21_V_per_m2": -1.48, "asymmetry": 0.0, "Vzz_axis": "along c", "isotope": "121Sb", "quadrupole_coupling_size_MHz": 19.4, "highest_NQR_line_MHz": 5.83}, "S": {"Vzz_1e21_V_per_m2": 19.3, "asymmetry": 0.21, "isotope": "33S", "quadrupole_coupling_size_MHz": 32.4, "highest_NQR_line_MHz": 16.3}}}, "ground_state": {"method": "r²SCAN+rVV10", "program": "dft", "energy_above_hull_meV_per_atom": 4, "magnetic_order": "none"}, "notes_on_the_results": {"notes": ["By Löwdin's projections, Sb's p orbital along the axis of Vzz holds 0.83 electrons, and the two across it 0.82 each on average. These counts move charge from anions to cations, so they compare only between sites with like neighbours, and to about 0.03 electron. In our tests an imbalance of under 0.2 electron followed the gradient poorly."]}, "run_times": {"this_property": ["r²SCAN+rVV10 single point with electric field gradients (8 atoms, 192 k-points): 17 s on 4 vCPUs (Intel Xeon).", "r²SCAN+rVV10 single point (8 atoms, 192 k-points): 21 s on 4 vCPUs (Intel Xeon).", "Together these used 2.5 vCPU-minutes."]}}